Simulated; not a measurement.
{"film": "amorphous InGaZnO₄ (cooled at 270 K/ps)", "defect": "none", "method": "Plane-wave PAW DFT in VASP 6.6.1, with the potentials In_d, Ga_d_GW, Zn, O and H, at 450 eV, in a periodic amorphous cell of about 72 metal atoms, made self-consistent at the one k-point (¼, ¼, ¼). Each run begins with a rough one in PBEsol, which in a charged cell gives a BRMIX warning, as it starts from neutral atoms. Every run is a single point at a structure that r²SCAN relaxed in our DFT code, in a cell that a learned potential had quenched. r²SCAN and LAK are meta-GGAs, and HSE06 is a screened hybrid. A shift is a core electron's binding energy, as XPS sees it, less its element's mean in the perfect cell. An initial-state shift has no hole, and is that of the depth of r²SCAN's 1s level, for the metals too. A shift with the hole comes from the cost in total energy of taking an electron from one atom's O 1s, In 3d, Ga 2p or Zn 2p shell and out of the cell, while the valence electrons relax, without spin, and the atoms and the other core electrons are held. That cost less the 1s level's depth is set against its mean over eight O, or two atoms of that metal, drawn at random from the perfect cell, and the difference is added to the initial-state shift. So a cell's drawn atoms of one element have the same mean shift in every method, and the methods' agreement on the metals is partly by construction. The crystals were relaxed in r²SCAN in VASP, and then run likewise. In, Ga and Zn count as bonded to O within 2.65, 2.35 and 2.5 Å, and to H within 2.45, 2.2 and 2.25, and H to O within 1.3.", "film's_making": "The film is modelled by 8 cubic, periodic and stoichiometric cells of 168 atoms, with no surface and no hydrogen of their own. A learned potential cooled each from a melt, at 270 K/ps from 1,900 to 700 K, at no pressure. r²SCAN relaxed the cells to zero pressure, though a cube keeps a shear stress of about 1 GPa, and aged them: it put a vacancy (neutral, and +2) or a proton at each O, or a hydride beside each metal atom, relaxed, undid that and relaxed again, and kept any form that was over 0.04 eV lower with no O–O or metal–metal bond. A wider search can still find lower ones. A sputtered or ALD film isn't made so, and its structure may differ.", "known_errors": "An initial-state shift can have the wrong sign beside a defect: in our first 450 or so defects, r²SCAN's hole added 0.4 to 1.0 eV at a hydroxyl, and took 0.3 to 1.0 eV from a metal with trapped electrons, 0.2 ± 0.1 from a hydride's metal and 0.1 ± 0.2 from an O beside a vacancy. Beside a charged defect that was alone, with no free carriers, the shifts would be roughly 0.2 eV higher for each positive charge and lower for each negative one, which can be 100% of them, and that isn't added. The few drawn atoms leave the zero of the shifts with a hole unsure by about 0.04 eV, or 8% of a shift of 0.5 eV. In five defects' cells, a cutoff of 600 eV or four k-points moved r²SCAN's shifts by at most 0.01 eV, or 2% of their mean size. Between gases, such shifts were within about 5% of those of PySCF with all electrons, though each metal had only two or three gases. No larger cell was tried, and no second code has repeated a film.", "lab_check": "Against hydroxyls' measured O 1s shifts in eight crystalline hydroxides and oxyhydroxides, r²SCAN's were 14% (0.16 eV) off on average, mostly too small, which passes our bar of 25%. LAK's and HSE06's were 12% off. In amorphous InGaZnO₄, ZnGa₂O₄ and ZnAl₂O₄, seven separations of O 1s from a metal's line, less the same in that metal's own oxide, were 92% (0.23 eV) off in r²SCAN, which misses that bar, though the sources themselves scatter by 0.1 to 0.3 eV. The shifts of metal–metal bonds in GaSe and InSe had the right sign and were 33% too small, but are too few for a test. No shift at a vacancy or a hydride was checked.", "series": "XPS shifts: perfect cells of amorphous InGaZnO₄ (cooled at 270 K/ps)", "cell": {"name": "cell 5", "atoms": "In24 Ga24 Zn24 O96", "side_Å": 12.91, "film's_density_g/cm³": 5.75}, "atoms": [{"line": "In 3d of atom 2", "neighbours": "O at 2.06, 2.09, 2.13, 2.15 and 2.25 Å; nearest metal Ga at 3.01 Å", "initial-state_shift_in_r²SCAN_eV": 0.11, "shift_with_the_hole_eV": {"r²SCAN": 0.07, "LAK": 0.08, "HSE06": 0.08}}, {"line": "In 3d of atom 13", "neighbours": "O at 2.04, 2.12, 2.16, 2.20, 2.27 and 2.36 Å; nearest metal Ga at 3.11 Å", "initial-state_shift_in_r²SCAN_eV": -0.22, "shift_with_the_hole_eV": {"r²SCAN": -0.19, "LAK": -0.2, "HSE06": -0.19}}, {"line": "Ga 2p of atom 29", "neighbours": "O at 1.86, 1.86, 1.87, 2.16 and 2.18 Å; nearest metal In at 3.02 Å", "initial-state_shift_in_r²SCAN_eV": 0.31, "shift_with_the_hole_eV": {"r²SCAN": 0.3, "LAK": 0.31, "HSE06": 0.32}}, {"line": "Ga 2p of atom 32", "neighbours": "O at 1.81, 1.90, 1.93, 1.97 and 2.12 Å; nearest metal Ga at 2.86 Å", "initial-state_shift_in_r²SCAN_eV": -0.37, "shift_with_the_hole_eV": {"r²SCAN": -0.35, "LAK": -0.37, "HSE06": -0.38}}, {"line": "Zn 2p of atom 63", "neighbours": "O at 1.91, 1.97, 1.97 and 2.11 Å; nearest metal Ga at 2.79 Å", "initial-state_shift_in_r²SCAN_eV": -0.12, "shift_with_the_hole_eV": {"r²SCAN": -0.07, "LAK": -0.09, "HSE06": -0.09}}, {"line": "Zn 2p of atom 68", "neighbours": "O at 1.93, 1.97, 1.98 and 2.04 Å; nearest metal Ga at 2.88 Å", "initial-state_shift_in_r²SCAN_eV": 0.59, "shift_with_the_hole_eV": {"r²SCAN": 0.55, "LAK": 0.57, "HSE06": 0.57}}, {"line": "O 1s of atom 74", "neighbours_(and_how_many_O_each_metal_has)": "Ga at 1.85 Å (4 O), In at 2.06 Å (5 O), In at 2.14 Å (6 O)", "initial-state_shift_in_r²SCAN_eV": -0.04, "shift_with_the_hole_eV": {"r²SCAN": -0.01, "LAK": -0.01, "HSE06": 0.01}}, {"line": "O 1s of atom 77", "neighbours_(and_how_many_O_each_metal_has)": "Ga at 1.84 Å (4 O), Zn at 1.94 Å (4 O), Zn at 1.97 Å (4 O), In at 2.52 Å (6 O)", "initial-state_shift_in_r²SCAN_eV": 0.42, "shift_with_the_hole_eV": {"r²SCAN": 0.48, "LAK": 0.47, "HSE06": 0.46}}, {"line": "O 1s of atom 95", "neighbours_(and_how_many_O_each_metal_has)": "Ga at 1.83 Å (4 O), Ga at 1.93 Å (5 O), Ga at 2.08 Å (5 O)", "initial-state_shift_in_r²SCAN_eV": 0.14, "shift_with_the_hole_eV": {"r²SCAN": 0.27, "LAK": 0.3, "HSE06": 0.27}}, {"line": "O 1s of atom 102", "neighbours_(and_how_many_O_each_metal_has)": "Ga at 1.84 Å (4 O), Ga at 1.91 Å (5 O), Zn at 2.02 Å (5 O)", "initial-state_shift_in_r²SCAN_eV": -0.6, "shift_with_the_hole_eV": {"r²SCAN": -0.42, "LAK": -0.42, "HSE06": -0.44}}, {"line": "O 1s of atom 137", "neighbours_(and_how_many_O_each_metal_has)": "Ga at 1.87 Å (4 O), Zn at 2.01 Å (4 O), Zn at 2.08 Å (4 O), In at 2.30 Å (6 O)", "initial-state_shift_in_r²SCAN_eV": 0.6, "shift_with_the_hole_eV": {"r²SCAN": 0.57, "LAK": 0.58, "HSE06": 0.57}}, {"line": "O 1s of atom 148", "neighbours_(and_how_many_O_each_metal_has)": "Zn at 2.07 Å (4 O), In at 2.12 Å (6 O), In at 2.15 Å (6 O), In at 2.17 Å (5 O)", "initial-state_shift_in_r²SCAN_eV": 0.18, "shift_with_the_hole_eV": {"r²SCAN": 0.02, "LAK": 0.01, "HSE06": 0.04}}, {"line": "O 1s of atom 160", "neighbours_(and_how_many_O_each_metal_has)": "Ga at 1.95 Å (5 O), Zn at 2.02 Å (5 O), Zn at 2.04 Å (4 O), In at 2.25 Å (5 O)", "initial-state_shift_in_r²SCAN_eV": -0.05, "shift_with_the_hole_eV": {"r²SCAN": -0.17, "LAK": -0.19, "HSE06": -0.2}}, {"line": "O 1s of atom 164", "neighbours_(and_how_many_O_each_metal_has)": "Zn at 1.97 Å (4 O), In at 2.07 Å (5 O), Zn at 2.07 Å (4 O), In at 2.20 Å (5 O)", "initial-state_shift_in_r²SCAN_eV": 0.61, "shift_with_the_hole_eV": {"r²SCAN": 0.52, "LAK": 0.52, "HSE06": 0.55}}], "initial-state_shifts_of_all_its_atoms_in_r²SCAN_eV": {"In": {"atoms": 24, "standard_deviation": 0.24, "least": -0.36, "most": 0.43, "mean_by_neighbours,_where_three_or_more_have_them": {"the 14 with 5 O": 0.03, "the 9 with 6 O": -0.02}}, "Ga": {"atoms": 24, "standard_deviation": 0.23, "least": -0.4, "most": 0.54, "mean_by_neighbours,_where_three_or_more_have_them": {"the 16 with 4 O": 0.01, "the 8 with 5 O": -0.02}}, "Zn": {"atoms": 24, "standard_deviation": 0.32, "least": -0.79, "most": 0.64, "mean_by_neighbours,_where_three_or_more_have_them": {"the 21 with 4 O": 0.02, "the 3 with 5 O": -0.16}}, "O": {"atoms": 96, "standard_deviation": 0.39, "least": -0.78, "most": 0.98, "mean_by_neighbours,_where_three_or_more_have_them": {"the 6 with Ga3": 0.35, "the 4 with GaZn3": -0.16, "the 6 with In2Ga": -0.02, "the 4 with In2Ga2": 0.23, "the 7 with In2GaZn": 0.19, "the 8 with In2Zn": -0.37, "the 7 with In2Zn2": -0.12, "the 3 with In3": -0.28, "the 3 with In3Ga": 0.34, "the 3 with In3Zn": -0.01, "the 9 with InGa2": 0.06, "the 5 with InGa2Zn": 0.39, "the 14 with InGaZn": -0.13, "the 6 with InGaZn2": 0.37, "the 3 with InZn3": -0.07}}}, "mean_binding_energy_of_O_1s_less_a_metal_line's,_less_the_same_in_its_crystalline_oxide_eV": {"In 3d, against In₂O₃": {"r²SCAN": 0.07, "LAK": 0.06, "HSE06": 0.03}, "Ga 2p, against β-Ga₂O₃": {"r²SCAN": -0.35, "LAK": -0.36, "HSE06": -0.35}, "Zn 2p, against ZnO": {"r²SCAN": -0.31, "LAK": -0.29, "HSE06": -0.28}}, "mean_seconds_for_one_hole_on_16_vCPUs,_with_the_last_two_starting_from_r²SCAN's_orbitals": {"the start in PBEsol": 291, "r²SCAN": 490, "LAK": 553, "HSE06": 2948}, "run_times": ["r²SCAN ground state, with core levels and field gradients, in VASP (168 atoms): 610 s on 16 vCPUs (Intel Xeon).", "single points with a core hole in r²SCAN, then LAK, then HSE06, in VASP, 14 runs (168 atoms): 3,406 to 5,210 s each on 16 vCPUs (AMD EPYC, Intel Xeon).", "LAK ground state, with core levels and field gradients, in VASP (168 atoms): 914 s on 16 vCPUs (AMD EPYC).", "HSE06 ground state, with core levels and field gradients, in VASP (168 atoms): 3,174 s on 16 vCPUs (AMD EPYC)."]}